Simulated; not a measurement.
{"formula": "YNi3CuAl", "space_group": "P2/m", "property": "optical response and colour of a metal", "method": {"name": "r²SCAN", "program": "dft", "known_error": "In our tests on 21 metals, its reflectance near 633 nm missed the measured one by 4 percentage points in the median, but by 19 to 28 in copper, TiN and AuAl₂, and in an earlier test by 38 in VN."}, "notes": ["The spectrum is that of independent particles, without local fields or spin–orbit coupling. The free electrons' damping isn't calculated, but taken as 0.1 eV. The transitions between bands are smeared by 0.1 eV, and their lifetimes, which would smooth peaks and dips, are left out.", "A reflectance is a flat surface's at normal incidence, and the colour is that of its mirror reflection in daylight. They and ε are means over polarisations. The film is free-standing and has that mean ε, and the sunlight is AM1.5G. The sphere is far smaller than the wavelength, and a value for a range is a mean over photon energy.", "The lowest plasmon is taken as the first energy at which ε₁ rises through zero with an ε₂ under 2, or under 5 if that zero is sharp. The strongest peak of energy loss can lie far higher. Over 8 eV ε₁ often grazes zero, so the plasmon can be many eV wide, and another zero could have counted. Its energy hasn't been tested against measurement."], "structure": {"cell": {"a": 4.874, "b": 4.002, "c": 4.969, "beta": 118.98}, "sites": [["Y", "1a", 0, 0, 0], ["Ni", "1f", 0, 0.5, 0.5], ["Ni", "2m", 0.3284, 0, 0.6577], ["Cu", "1e", 0.5, 0.5, 0], ["Al", "1h", 0.5, 0.5, 0.5]], "relaxed_in": "r²SCAN", "starting_structure": "a calculated one, made by putting other elements into a structure from the Materials Project or the Crystallography Open Database and relaxing it with the learned potential PET-OMat"}, "values": {"unscreened_plasma_energy_of_free_electrons_eV": 4.67, "least_unscreened_plasma_energy_over_polarisations_eV": 4.2, "polarisation_of_plasmon_and_onset": "in the direction in which the crystal conducts best", "lowest_plasmon_eV": 14.06, "interband_onset_eV": null, "reflectance_percent": {"450 nm": 54, "550 nm": 60, "633 nm": 62, "650 nm": 63}, "permittivity_at_633_nm": {"ε1": -7.9, "ε2": 17}, "interband_ε2": {"0.5 eV": 91, "0.75 eV": 58, "1 eV": 37, "1.25 eV": 26, "1.5 eV": 21, "2 eV": 16, "3 eV": 9.6, "5 eV": 5.8}, "plasmonic_quality_−ε1/ε2_at_633_nm": 0.46, "colour_CIELAB": {"L*": 82, "a*": -1, "b*": 6, "C*": 6}, "sunlight_absorbed_by_an_opaque_piece_percent": 34, "daylight_through_a_10_nm_film_percent": 28, "width_of_hyperbolic_range_eV": 0.0, "absorption_of_a_small_sphere_in_water_um2_per_um3": {"400 to 700 nm": 21, "700 to 1350 nm": 4.9}, "mean_interband_ε2_from_800_to_2500_nm": 42}, "ground_state": {"method": "r²SCAN", "program": "dft", "energy_above_hull_meV_per_atom": 8, "magnetic_order": "none"}, "notes_on_the_results": {"notes": ["The free electrons' plasma energy is 4.67 eV (5.3 along b, 4.5 along a and 4.2 perpendicular to the ab plane). The plasmon is given for light polarised in the direction in which the crystal conducts best. That polarisation's ε₁ first rises through zero at 6.19 eV, but with an ε₂ of 3.2 that is too damped to count as a plasmon. With such a loss a zero counts only if its width is under a fifth of its energy, and this one's width is 4.09 eV. The lowest zero that is sharp, or has little loss, is the plasmon at 14.06 eV.", "For light polarised in the direction in which the crystal conducts best, the ε₂ of the transitions between bands is already over 1 at 0.3 eV, the lowest energy that is looked at, so no onset is given. A clear window, in which it stays under 1 just above the plasmon, is looked for only where the plasmon lies under 5 eV.", "At 633 nm, by axis, ε is −11 + 16i along b, −11 + 16i at 41° from a and −2.0 + 19i at 12° from c. Depending on the polarisation, the reflectance runs from 56 to 66%, a contrast of 11 points by the unrounded values.", "The absorption of a small sphere of it in water has no strong, clear peak between 0.5 and 5 eV, but rises to 86 μm² per μm³ by 5 eV. The sphere's plasmon needs ε₁ near −3.5 and a small ε₂.", "From 6.20 eV to 7.78 eV, ε₁ is negative for one polarisation and positive for another, and that is the widest of several such stretches. But to count as hyperbolic it has to be larger in size than ε₂ in both, and no such range is 0.05 eV wide. Within that stretch it comes nearest at 6.63 eV, where ε is −1.2 + 4.2i at 3° from c and 0.94 + 3.1i along b."]}, "run_times": {"this_property": ["r²SCAN single point with independent-particle optics (6 atoms, 720 k-points, 47 empty bands, k·p interpolation between the k-points): 57 min on 4 vCPUs (AMD EPYC)."]}}